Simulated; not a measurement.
{"formula": "RbOH·H2O", "space_group": "Cmc2_1", "property": "point defect", "of": {"defect": "H vacancy", "site": ["H", "4a", 0, 0.4892, 0.2582]}, "method": {"name": "r²SCAN supercell at one k-point, searched from several starting structures in PBEsol, corrected for its size, and set against HSE06's band edges", "program": "VASP 6.6.1, with our DFT code for the band edges and the permittivity, and pydefect 0.10.1 for the correction"}, "notes": ["Only the nearest neighbours are listed, so longer bonds may be left out.", "The remaining notes are on the crystal's structure and ground state.", "The gap in r²SCAN is typically 20 to 30% too narrow, by our tests."], "caution": "Some of these results are doubtful; see the notes after them.", "values": {"stable_charges": null, "transition_levels": null, "formation_energy_with_fermi_level_at_valence_band_top_eV": null, "formation_energy_with_fermi_level_in_mid_gap_eV": null}, "structure": {"cell": {"a": 4.225, "b": 10.909, "c": 5.973}, "sites": [["Rb", "4a", 0, 0.1526, 0], ["O", "4a", 0, 0.1592, 0.4905], ["O", "4a", 0, 0.4666, 0.1015], ["H", "4a", 0, 0.4892, 0.2582], ["H", "8b", 0.1914, 0.1088, 0.5355]], "relaxed_in": "r²SCAN", "starting_structure": "a calculated one from the Materials Project"}, "ground_state": {"method": "r²SCAN", "program": "our DFT code", "energy_above_hull_meV_per_atom": 0, "magnetic_order": "none"}, "notes_on_the_results": {"notes": ["Charges from +3 to −1 were calculated, in a supercell of 72 atoms whose images lie 10.3 Å apart. There, at one mean-value k-point, away from Γ, VASP relaxed 16 defect structures with PBEsol, and then, with r²SCAN, the best at each charge that the defect held. A relaxation stops, often at its first step in the second functional, once it is predicted to gain under 4 meV more in the first or 8 meV in the second, and that gain is counted. One that runs out of steps may have up to 50 meV left. The size correction (after Kumagai and Oba) uses a static permittivity of 5.1 to 8.0 by axis. Of two sites it is on the one that is lowest at a charge of −1, by 0.73 eV in PBEsol. Its other charges were started only there, and on another site its levels may differ.", "The band edges are HSE06's, by our DFT code, 6.1 eV apart. Aligned by the mean electrostatic potential, HSE06's valence-band top lies 0.79 eV below r²SCAN's, and its conduction-band bottom 0.28 eV above r²SCAN's, whose gap is 5.07 eV with the supercell's settings. Unless it is said below, a deep level stays put while those edges move, so its depth changes by that edge's shift.", "The defect's levels aren't settled, since at a charge of +3 the whole cell rearranged. Started from the same rearrangement, the perfect supercell gains nothing that matters in PBEsol, so the rearrangement is the defect's own, and reaches too far for this cell.", "The study goes on without counting those runs of the defect, so none of the numbers below is settled. That leaves no calculated state at a charge of +3, though one there may be stable. It may lie far lower, so any formation energy below may be far too high, and any charge beyond those that were calculated is a guess. As the Fermi level rises through the gap, the defect's charge goes from +2 to 0, then −1. (+2/0) isn't settled: it comes out 1.60 eV above the valence-band top and 4.54 eV below the conduction-band bottom, but would move towards the trapped hole's level by as much as that one is too deep, divided by its change of charge. The crossing (+2/−1) doesn't depend on that, and lies 1.98 eV above the valence-band top. (0/−1) lies 2.75 eV above the valence-band top and 3.39 eV below the conduction-band bottom: its hole traps itself on a single O (one with 1 H and 5 Rb neighbours). That comes from the closed shell's own orbital, counted from the band edge, which avoids the self-interaction that spreads such a carrier. This level moves with that edge, so HSE06's shift is no part of its depth. A missing state could only deepen the acceptor level.", "At a charge of −1, one O atom nearby moves 1.1 Å away from the site, and then has 1 H at 0.98 Å, while one other O atom moves 0.7 Å away from the site. At a charge of +2, with one unpaired electron and 98% of the atoms' spin on two O, one H atom nearby moves 3.1 Å, and then has 1 O at 0.96 Å, and two O have formed a bond of 1.35 Å. At a charge of 0 the defect has the trapped hole. 87% of its orbital is on one O, with 6% on another O nearby. The first O's bond to H, of 0.98 Å, lengthens by 0.78 Å, and its 5 bonds to Rb, of 2.98 to 3.53 Å, change by between −0.01 and +0.43 Å. The O moves 0.49 Å relative to those neighbours. A bond breaks between one H and one O, which part from 0.98 to 1.76 Å. A bond forms between one H and one O, which close from 1.77 to 0.97 Å.", "Formation energy, not settled: 0.45 eV with the Fermi level in mid-gap (−2.42 eV at the valence-band top and −2.62 eV at the conduction-band bottom), under the conditions of growth that favour the defect most, with a chemical potential, counted from the element at 0 K, of −1.21 eV for H, in equilibrium with O₂ gas at 1000 K and 1 bar and solid RbOH from the Materials Project. Under the conditions that favour it least, it costs 0.50 eV more. Where the energy is below zero, the defect would form until it had moved the Fermi level.", "At a charge of 0 the defect can capture an electron from the conduction-band bottom, which frees 3.39 eV. Its luminescence isn't settled, since its levels aren't, so these numbers are only for information. The atoms then move, by 3.8 amu^½ Å in mass-weighted distance, and give 1.98 eV to phonons, so the emission peaks at 1.41 eV. Of that relaxation, 0.72 eV is the correction for the cell's size, mostly for the ions' polarisation beyond it. The motion and its forces are only those within the cell. By the forces that set off that motion, the phonons' mean energy is 158 meV, and so the Huang–Rhys factor is 12. That makes the band 1.32 eV wide at half its height in the cold, and 1.32 eV at 300 K. The two states' parabolas cross 0.25 eV up, which is the classical barrier to capture without light. Any error in HSE06's gap passes into these energies.", "At a charge of +3 at least one starting structure didn't settle, or rearranged the whole cell, and is left out.", "Another form of this crystal is 1 meV per atom lower, so this one may be unstable to a distortion that this supercell can't hold."], "on_the_method": {"known_error": "This sort of defect wasn't checked systematically, but donors' levels deeper than 0.1 eV were 0.4 eV from measured ones on average, and anion vacancies' 0.6 eV; formation energies were 0.5 eV off for Schottky and Frenkel pairs, nearly all in halides, and a like calculation of neutral oxygen vacancies was 0.8 eV off."}}, "run_times": {"this_property": ["Our DFT code, r²SCAN single point (12 atoms, 80 k-points): 7 s on 4 vCPUs (Intel Xeon).", "Our DFT code, HSE06 single point with band energies (12 atoms, 48 k-points, bands at 1 k-point): 20 s on 16 vCPUs (Intel Xeon).", "Our DFT code, r²SCAN single point with band energies (12 atoms, 144 k-points, bands at 4 k-points): 13 s on 4 vCPUs (Intel Xeon).", "Our DFT code, r²SCAN DFPT Γ-point phonons, permittivity and Born charges with their ground state (12 atoms, 80 k-points, further k-points of its own for the field's response): 17 s on 16 vCPUs (AMD EPYC).", "pydefect, finite-size charge corrections, 23 runs: 2 to 4 s each on 4 vCPUs, summing to 55 s.", "Its runs, timed or not, include those on the perfect crystal, and any on an element, but not those behind its hull of competing phases."]}}